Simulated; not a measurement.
{"formula": "Ni14PtZn", "space_group": "Amm2", "property": "magnetocrystalline anisotropy and orbital moments", "method": {"name": "r²SCAN with spin–orbit coupling, in the projected form, by second variation, summed by tetrahedra, without the spins' canting", "program": "dft", "known_error": "On 20 ferromagnetic metals in our tests, given their measured structures and orders, it had the measured easy direction for 16 and the anisotropy constant within a factor of two for 10, but another order can reverse its sign. r²SCAN has no unique form for spins that can tilt. On 60 random magnets with small cells, in the DFT code but with smearing, older PAW data and coarser k-meshes, the spin–orbit part in its multicollinear form, which we trust less, differed from the projected form's by a median of 21%, and had the other sign for 6."}, "notes": ["The anisotropy field is 2K/M, the magnetic hardness is √(K/μ₀M²), and the bound on the energy product is for a coercivity as large as that field.", "With so heavy an element, second variation can be a third off a self-consistent result.", "The anisotropy is for 0 K, and includes the dipolar energy. We haven't tested the orbital moments against measurements.", "An element's sites are numbered as they come in the structure.", "The remaining notes are on the crystal's structure and ground state.", "r²SCAN can give a metal moments that are too large, or that the real one lacks, and can choose the wrong order."], "structure": {"cell": {"a": 8.169, "b": 4.993, "c": 8.668}, "sites": [["Ni", "2a", 0, 0, 0.0003], ["Ni", "2a", 0, 0, 0.5], ["Ni", "4c", 0.2447, 0, 0.1637], ["Ni", "4c", 0.2462, 0, 0.6655], ["Ni", "4d", 0, 0.2509, 0.749], ["Ni", "4e", 0.5, 0.2498, 0.0829], ["Ni", "8f", 0.2423, 0.2474, 0.9174], ["Pt", "2b", 0.5, 0, 0.3321], ["Zn", "2b", 0.5, 0, 0.8331]], "relaxed_in": "r²SCAN", "starting_structure": "a calculated one from the Alexandria database"}, "values": {"anisotropy_constant_MJ_per_m3": 0.28, "anisotropy_energy_meV_per_magnetic_atom": 0.022, "easy_axis": "c", "hard_axis": "b", "direction_is_clear_of_the_k_point_error": true, "anisotropy_field_T": 1.0, "magnetic_hardness_parameter": 0.88, "bound_on_the_energy_product_kJ_per_m3": 91, "spin_magnetisation_T": 0.68, "orbital_moments_μB": {"spins along c": {"Ni1": 0.043, "Ni2": 0.057, "Ni3": 0.055, "Ni4": 0.052, "Ni5": 0.05, "Ni6": 0.044, "Ni7": 0.045, "Pt": 0.056}, "spins along a": {"Ni1": 0.044, "Ni2": 0.051, "Ni3": 0.054, "Ni4": 0.056, "Ni5": 0.052, "Ni6": 0.022, "Ni7": 0.05, "Pt": 0.054}}}, "ground_state": {"method": "r²SCAN", "program": "dft", "energy_above_hull_meV_per_atom": 52, "magnetic_order": "ferromagnetic"}, "notes_on_the_results": {"notes": ["Spin–orbit coupling is added to the collinear state by second variation. In r²SCAN the spin moments within atomic spheres are Ni1 0.79, Ni2 0.82, Ni3 0.84, Ni4 0.84, Ni5 0.82, Ni6 0.64, Ni7 0.80, Pt 0.23, Zn −0.03 μB.", "The easiest direction is c. Spins along a cost 0.0221 meV per magnetic atom more, and along b, the hardest, 0.0956. The barrier between the first two is K = 0.280 MJ/m³, to within about 0.086 from the k-points and how they are summed.", "In meV per magnetic atom, the energy along a less that along c is made of +0.0230 from spin–orbit coupling in second variation with smearing, −0.0016 from removing the smearing and +0.0008 from the dipolar fields between the atoms (without a sample's shape). Half the change in each element's spin–orbit energy is Ni +0.0188, Pt +0.0062, Zn −0.0018. That splits what two elements cause together equally between them, and would add up to the first part if second order were exact.", "Orbital moments are means over a site's atoms, projected on orthogonalised (Löwdin) atomic orbitals, in second variation, and positive where parallel to the atom's spin.", "The dipolar part is summed over the spin density of the run without spin–orbit coupling. It leaves out each atom's field on itself, taking an atom to be all the points that lie nearest to it. With touching spheres as the atoms, it would be +0.0007 meV per magnetic atom, in place of +0.0008.", "In its projected form, r²SCAN sees the spin density only along the direction that is being tested, so a tilt of the spins away from that direction has no exchange field. Symmetry lets the spins cant when they lie along some of these directions. The projected form leaves out the energy of that canting, which can exceed the whole anisotropy, and reverse its sign.", "The finest k-mesh has 6,912 points. The directions' energies are summed on it by tetrahedra, which have no smearing but converge more slowly with the k-mesh. The density, the spin and orbital moments and the elements' shares have a Gaussian smearing of 0.1 eV. The PAW data and the cutoff, of 627 eV, are the defaults of the DFT code."]}, "run_times": {"this_property": ["r²SCAN single point (16 atoms, 256 k-points, spin-polarised): 57 s on 16 vCPUs (Intel Xeon).", "NumPy and SciPy, dipolar sum over the spin density: 5 s on 16 vCPUs (Intel Xeon).", "r²SCAN single point with force-theorem magnetic anisotropy, continued from the converged state, 2 runs (16 atoms, 256 k-points, spin-polarised): 8.7 min (2,048-point k-mesh for the non-self-consistent bands) and 21 min (6,912-point k-mesh for the non-self-consistent bands) on 16 vCPUs (Intel Xeon).", "Together these used 8.3 vCPU-hours."]}}